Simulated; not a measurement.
{"formula": "CaAl4O7", "space_group": "C2/c", "property": "point defect", "of": {"defect": "O vacancy", "site": ["O", "4e", 0, 0.4681, 0.25]}, "method": {"name": "HSE06 supercell at one k-point, with the atoms held where r²SCAN left them after a search in PBEsol, and corrected for its size", "program": "VASP 6.6.1, with our DFT code for the band gap and the permittivities, and pydefect 0.10.1 for the correction", "known_error": "Seven anion vacancies' levels were 0.5 eV from measured ones on average."}, "notes": ["Only the nearest neighbours are listed, so longer bonds may be left out.", "The remaining notes are on the crystal's structure and ground state.", "The gap in r²SCAN is typically 20 to 30% too narrow, by our tests."], "caution": "Some of these results are doubtful; see the notes after them.", "structure": {"cell": {"a": 12.855, "b": 8.876, "c": 5.449, "beta": 106.51}, "sites": [["Ca", "4e", 0, 0.1937, 0.25], ["Al", "8f", 0.1204, 0.4405, 0.7442], ["Al", "8f", 0.1632, 0.0861, 0.8038], ["O", "4e", 0, 0.4681, 0.25], ["O", "8f", 0.1152, 0.0532, 0.0689], ["O", "8f", 0.1185, 0.2549, 0.6489], ["O", "8f", 0.1929, 0.4436, 0.0808]], "relaxed_in": "r²SCAN", "starting_structure": "a measured one from the Crystallography Open Database"}, "values": {"host_band_gap_eV": 5.83, "stable_charges": [2, 0], "further_charges_may_be_stable": true, "transition_levels": [{"charges": "+2/0", "above_valence_band_eV": 3.33, "below_conduction_band_eV": 2.5}]}, "ground_state": {"method": "r²SCAN", "program": "our DFT code", "energy_above_hull_meV_per_atom": 3, "magnetic_order": "none"}, "notes_on_the_results": {"notes": ["Charges from +2 to 0 were calculated, in a supercell of 96 atoms whose images lie 10.4 Å apart. There, at one mean-value k-point, away from Γ, VASP relaxed ten defect structures with PBEsol, and then, with r²SCAN, the best at each charge that the defect held. A relaxation stops, often at its first step in the second functional, once it is predicted to gain under 4 meV more in the first or 8 meV in the second, and that gain is counted. One that runs out of steps may have up to 50 meV left. The size correction (after Kumagai and Oba) uses a static permittivity of 6.2 to 13.5 by axis. Of three sites it is on the one that is lowest at a charge of +2, by 0.89 and 1.45 eV in PBEsol. Its other charges were started only there, and on another site its levels may differ. Of the four sites that O has, only three were calculated.", "VASP then ran HSE06 on three of the defect's structures and on the perfect cell, with the atoms held. Those are the states that were stable in r²SCAN or might become so, and the hybrid hasn't tested any other charge. The valence-band top is the perfect cell's highest level, moved by r²SCAN's step from its k-point to the true top, and the gap of 5.8 eV is HSE06's by our DFT code.", "As the Fermi level rises through the gap, the defect's charge goes from +2 to 0. (+2/0) lies 3.33 eV above the valence-band top and 2.50 eV below the conduction-band bottom. It takes more than one electron at once (negative U), and there the charge +1 lies 0.47 eV higher. No negative state was found to be stable in the gap.", "Counting from the valence-band top, the study from r²SCAN's energies, in the same gap, has (+2/0) at 3.30 eV.", "At a charge of +2, one Al atom nearby moves 1.0 Å away from the site, and then has 4 O at 1.69 to 1.90 Å, while one other Al atom moves 1.0 Å away from the site. At a charge of 0, its 2 nearest Al (at first 1.76 Å away) move about 0.15 Å inwards.", "No run was made at a negative charge, since the search stops where PBEsol shows no level of the defect's own for more electrons, so such a state isn't ruled out.", "HSE06 often makes so wide a gap too narrow, by a few tenths of an eV or, in the widest, by over 2 eV, so levels may lie further from one edge or both than is given, and one just inside the true gap may be missed."]}, "run_times": {"this_property": ["Our DFT code, r²SCAN single point (24 atoms, 36 k-points): 13 s on 4 vCPUs (AMD EPYC).", "Our DFT code, HSE06 single point (24 atoms, 30 k-points): 58 s on 16 vCPUs (AMD EPYC).", "Our DFT code, r²SCAN single point with band energies (24 atoms, 60 k-points, bands at 4 k-points): 16 s on 4 vCPUs (AMD EPYC).", "Our DFT code, r²SCAN DFPT Γ-point phonons, permittivity and Born charges with their ground state (24 atoms, 36 k-points, further k-points of its own for the field's response): 36 s on 16 vCPUs (AMD EPYC).", "pydefect, finite-size charge corrections, 10 runs: 2 to 4 s each on 4 vCPUs, summing to 27 s.", "Its runs, timed or not, include those on the perfect crystal, and the semilocal search for the defect's structures."]}}